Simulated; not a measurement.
{"formula": "Pd3PtZn4", "space_group": "Pmmm", "property": "Bader charges", "method": {"name": "r²SCAN, with Bader's analysis of the density", "program": "our DFT code", "known_error": "In our tests on over 100 crystals, our DFT code's and VASP's mean charges of an element differed by 0.01 e in the median, and by about 0.3 e at most, in perchlorates, where our DFT code's match a calculation with all the electrons."}, "notes": ["Sites are numbered by element in the order of the structure's list, and are given only where an element's atoms differ by 0.05 e or more.", "A Bader charge is not an oxidation state: in a salt it's usually smaller, and in an alloy it also counts how the atoms share the space.", "Our own script averages the atoms' charges, and gives any maximum of the density on a bond between two like atoms of a non-metal or metalloid to those atoms.", "Electrons between the atoms, as in an electride, count as an atom's unless the density has a maximum there.", "The values leave out spin–orbit coupling."], "structure": {"cell": {"a": 2.902, "b": 4.389, "c": 8.784}, "sites": [["Pd", "1a", 0, 0, 0], ["Pd", "2r", 0, 0.5, 0.2476], ["Pt", "1c", 0, 0, 0.5], ["Zn", "1f", 0.5, 0.5, 0], ["Zn", "1h", 0.5, 0.5, 0.5], ["Zn", "2s", 0.5, 0, 0.2496]], "relaxed_in": "r²SCAN", "starting_structure": "a calculated one from the Alexandria database"}, "values": {"mean_charges_e": {"Pd": -0.45, "Pt": -0.78, "Zn": 0.53}, "charges_of_unlike_sites_e": {"Zn1": 0.48, "Zn2": 0.58, "Zn3": 0.53}, "mean_basin_volumes_Å3": {"Pd": 16.6, "Pt": 18.8, "Zn": 10.8}}, "ground_state": {"method": "r²SCAN", "program": "our DFT code", "energy_above_hull_meV_per_atom": 15, "magnetic_order": "none"}, "run_times": {"this_property": ["Our DFT code, r²SCAN single point with Bader charges (8 atoms, 768 k-points): 36 s on 4 vCPUs (AMD EPYC)."]}}